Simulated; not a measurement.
{"formula": "C14H40Si6", "space_group": "P-1", "property": "spin–orbit splittings at the band edges", "method": {"name": "r²SCAN with spin–orbit coupling", "program": "dft", "known_error": "In our tests on 11 semiconductors with no atom heavier than tellurium, r²SCAN's split-off energies were typically 5% under the measured ones (in Carrier and Wei, arXiv:cond-mat/0403409), while its gaps are usually too narrow, and its spin splittings have had only one test against measurement (Sakano et al., arXiv:1205.3005)."}, "notes": ["The bands, and so the gap, were made self-consistent with spin–orbit coupling, with no atom moved.", "The crystal has an inversion, which with time reversal keeps every level twofold, so no band's spins are split.", "The remaining notes are on the crystal's structure and ground state.", "In a crystal of molecules, the gap in r²SCAN+rVV10 was typically 35 to 45% narrower than by G₀W₀ in our tests."], "structure": {"cell": {"a": 8.38, "b": 8.236, "c": 9.02, "alpha": 103.08, "beta": 92.23, "gamma": 114.08}, "sites": [["Si", "2i", 0.078, 0.109, 0.4148], ["Si", "2i", 0.1029, 0.3147, 0.7642], ["Si", "2i", 0.3372, 0.1045, 0.6728], ["C", "2i", 0.0335, 0.3036, 0.3818], ["C", "2i", 0.0985, 0.291, 0.9665], ["C", "2i", 0.1257, 0.1213, 0.6267], ["C", "2i", 0.2586, 0.1046, 0.2995], ["C", "2i", 0.2825, 0.5486, 0.7759], ["C", "2i", 0.3678, 0.0612, 0.8651], ["C", "2i", 0.4611, 0.6849, 0.3344], ["H", "2i", 0.0023, 0.1559, 0.9729], ["H", "2i", 0.0078, 0.7205, 0.7405], ["H", "2i", 0.0647, 0.3957, 0.0375], ["H", "2i", 0.0675, 0.6747, 0.5551], ["H", "2i", 0.0681, 0.6827, 0.285], ["H", "2i", 0.1549, 0.4315, 0.4152], ["H", "2i", 0.2274, 0.3121, 0.0192], ["H", "2i", 0.2174, 0.0916, 0.1793], ["H", "2i", 0.2558, 0.6539, 0.8543], ["H", "2i", 0.2471, 0.9607, 0.8917], ["H", "2i", 0.2956, -0.0071, 0.3033], ["H", "2i", 0.294, 0.5819, 0.6652], ["H", "2i", 0.3365, 0.9446, 0.5549], ["H", "2i", 0.3537, 0.7231, 0.3648], ["H", "2i", 0.3771, 0.2347, 0.34], ["H", "2i", 0.4109, 0.5611, 0.8214], ["H", "2i", 0.4149, 0.1878, 0.9583], ["H", "2i", 0.4675, 0.0076, 0.8662], ["H", "2i", 0.4141, 0.5831, 0.2225], ["H", "2i", 0.4843, 0.6173, 0.4185]], "relaxed_in": "r²SCAN+rVV10", "starting_structure": "a measured one from the Crystallography Open Database"}, "values": {"r²SCAN_gap_without_the_coupling_eV": 5.29, "r²SCAN_gap_with_the_coupling_eV": 5.29, "valence_top_at": "Γ", "conduction_bottom_at": "Γ", "valence_spin_splitting_meV": 0, "valence_spin_splitting_coefficient_α_eV_Å": 0, "conduction_spin_splitting_meV": 0, "conduction_spin_splitting_coefficient_α_eV_Å": 0}, "ground_state": {"method": "r²SCAN+rVV10", "program": "dft", "energy_above_hull_meV_per_atom": 52, "magnetic_order": "none"}, "notes_on_the_results": {"notes": ["Without the coupling, neither edge is a threefold level that lies clear of the other bands, so no split-off energy is given.", "The remaining notes are on the crystal's structure and ground state.", "Its volume ends 7% smaller than in the measured structure from which it began. The calculation leaves out thermal and zero-point expansion."]}, "run_times": {"this_property": ["r²SCAN single point, 2 runs (60 atoms): 6 s (18 k-points) and 24 s (80 k-points) on 16 vCPUs.", "r²SCAN single point with band energies, 2 runs (60 atoms, 18 k-points): 8 s (bands at 15 k-points) and 19 s (bands at 106 k-points) on 16 vCPUs (AMD EPYC).", "r²SCAN+SOC single point with band energies (60 atoms, 18 k-points, with a search for the band edges over many further k-points): 22 s on 16 vCPUs (AMD EPYC).", "Together these used 21 vCPU-minutes."]}}